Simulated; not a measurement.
{"material": "amorphous SiO₂/largely crystalline HfO₂ with an oxide layer of 75% Sn and 25% Ti", "family": "dipole layers between amorphous silica and largely crystalline hafnia", "design": {"dopant": "Ti", "codopant": "Sn", "share": 75}, "added_cations_1e14_per_cm2": {"Sn": 5.44, "Ti": 1.81}, "method": "Learned potentials made this structure. NEP89 quenched the two films, and PET-MAD relaxed them, and then, with every mass set to 25 u, melted the middle of the stack at 5000 K, held it at 3200 K for 4.5 ps, cooled it to 1400 K in 9 ps and then to 100 K, and relaxed it. r²SCAN at 500 eV (PAW, Γ point, dipole correction) then relaxed it for up to 12 steps, towards 0.12 eV/Å. Atoms tagged 0 stayed where the potentials put them, and those tagged 2 moved as one body. The undoped stacks' and crystalline oxides' values were calculated beforehand in the DFT code, with the same PAW files. A threshold shift is the vacuum step of a blank, which is the same stack with a layer of HfO₂, less this stack's.", "check_against_measurements": "This method missed its check: for six elements, differences between mean shifts were 0.32 V off, where 0.25 was allowed and predicting no change gives 0.44. That supports a large change's direction, and not its size. The other quantities are unchecked. No measured shift was compared for Sn. Measured with Ti alone, in other stacks: about +0.25 V for 1 nm of its oxide (Maeng et al., Applied Physics Letters 96, 082905, 2010).", "limits": "There is no silicon channel, gate metal or fixed charge, and the layer was put at the interface by hand. The potentials have no explicit long-range electrostatics. PET-MAD's energies favour large dipoles more than r²SCAN's do, so it probably exaggerates differences between layers. The slab's free faces can set its gap. The melt's height is fixed by an assumed volume for each oxide, which the added thickness mostly repeats.", "note": "This is one small glass. Its step scatters from glass to glass by 0.6 to 1.2 V, depending on the layer, so only the mean of many is a prediction. A state's shares are as the DFT code divides it among the atoms, and another division would give other shares.", "zero_of_the_shifts": "The blank only adds HfO₂ to HfO₂, which should shift nothing, yet its vacuum step lies 0.26 ± 0.05 V from that of the stack with no layer, for an unknown cause. So the zero of these shifts is unsure by about that much, and those from the blank were mostly more negative than the measured ones. This layer's mean shift is negative from the blank and positive from the stack with no layer, so the calculation doesn't show which way it moves a threshold.", "threshold_shift_of_all_cells_V": {"mean": -0.177, "standard_error": 0.064, "cells": 120, "mean_from_the_stack_with_no_layer": 0.059}, "r2SCAN": {"vacuum_step_hafnia_less_silica_eV": -1.371, "slab_gap_eV": 3.348, "highest_filled_state_shares": {"O": 0.96, "Si": 0.0, "Hf": 0.04, "Sn": 0.0, "Ti": 0.0}, "lowest_empty_state_shares": {"O": 0.57, "Si": 0.03, "Hf": 0.05, "Sn": 0.33, "Ti": 0.02}, "threshold_shift_V": -0.255, "largest_force_left_eV_per_angstrom": 0.102, "dopants": {"Sn": {"effective_coordination_number": 5.22, "oxygen_bond_angstrom": 2.043, "share_of_its_oxygens_on_Si": 0.37, "share_of_its_oxygens_on_Hf": 0.59}, "Ti": {"effective_coordination_number": 3.98, "oxygen_bond_angstrom": 1.84, "share_of_its_oxygens_on_Si": 0.44, "share_of_its_oxygens_on_Hf": 0.56}}, "Si_O_Si_bridges": 41, "oxygens_on_one_Si": 14, "O_O_bonds": 0}, "structure_from_the_learned_potentials": {"cell_angstrom": [10.5, 10.5, 29.0], "elements": "O Si O O O O O O O O O O O Si Si Si O O Si Si O O O O Si Si O Si Si O Si O Si O O O O Si O Si Si O O O Si O O O O O Si O O O O O O O Si O Si O Si O O Si Si Si Si O O O O Hf O O O Hf O O O Hf O O Hf O O Hf Hf O O Hf O O O O Hf O O O O Hf Hf O Hf O Hf Hf O Hf O O O Hf O O Hf O O Hf O O O Hf Hf O Hf O O O O Hf Hf O O Hf O O O O O Hf O O O Sn O O Sn O O O O O Sn Ti O Sn O O O Sn O O Ti O O Sn", "tags": "100110001110111100110010000011100110110001111101011010011110000111001100121121222111221122211111122121222221211212221121221121112212211221112221111111111111111111111111", "positions_angstrom": [[4.461, 0.862, 16.438], [8.002, 7.991, 6.003], [7.133, 3.147, 7.374], [8.019, 6.421, 9.293], [1.129, 6.918, 10.23], [8.863, 3.274, 5.466], [6.727, 7.056, 5.616], [1.797, 2.548, 8.453], [9.985, 6.712, 12.224], [3.124, 3.702, 12.62], [3.486, 8.02, 9.915], [3.029, 1.208, 6.539], [7.28, 0.494, 12.066], [6.062, 0.94, 11.069], [9.666, 3.307, 14.24], [6.222, 6.289, 12.142], [7.755, 9.486, 5.341], [6.931, 1.698, 5.117], [3.383, 5.366, 12.545], [0.575, 0.12, 11.253], [6.109, 5.636, 7.749], [7.339, 0.576, 7.477], [0.294, 3.091, 10.425], [2.779, 5.827, 8.355], [5.842, 5.8, 6.162], [6.678, 1.872, 8.244], [9.803, 2.257, 7.922], [6.895, 0.259, 5.919], [4.709, 8.992, 9.418], [4.658, 3.771, 15.015], [0.06, 7.736, 11.091], [10.271, 7.116, 8.134], [10.006, 3.238, 6.603], [9.881, 0.739, 12.147], [1.947, 0.912, 11.642], [5.298, 10.439, 5.921], [5.871, 5.986, 10.566], [5.942, 0.69, 15.769], [10.113, 4.796, 7.049], [2.876, 5.554, 6.755], [8.895, 7.682, 8.792], [6.847, 1.78, 9.851], [4.952, 5.559, 12.862], [5.313, 10.1, 10.448], [8.896, 6.104, 13.254], [9.349, 4.944, 14.396], [8.03, 8.326, 7.588], [3.114, 5.598, 10.968], [1.516, 6.285, 6.17], [6.202, 9.62, 15.436], [8.506, 0.937, 13.018], [4.183, 9.732, 8.087], [4.973, 1.862, 11.82], [0.881, 2.665, 5.954], [4.234, 6.1, 6.031], [9.378, 8.397, 10.156], [2.434, 6.206, 13.546], [0.781, 9.07, 11.654], [2.652, 6.618, 9.799], [3.01, 3.944, 6.561], [10.464, 6.344, 6.71], [6.355, 4.455, 5.347], [4.367, 0.51, 7.124], [8.53, 2.545, 13.372], [0.302, 0.54, 9.681], [6.417, 6.461, 9.122], [2.219, 2.569, 6.873], [7.271, 3.165, 5.761], [0.388, 2.086, 9.137], [5.874, 7.974, 8.964], [9.401, 7.14, 5.704], [5.075, 1.674, 8.027], [7.506, 1.914, 20.184], [9.165, 10.034, 23.455], [0.409, 1.892, 20.208], [3.929, 7.174, 20.232], [5.664, 8.57, 22.062], [9.275, 5.912, 19.742], [2.164, 0.793, 21.875], [2.165, 3.319, 22.063], [7.415, 0.827, 23.831], [7.337, 8.462, 18.419], [0.405, 7.12, 20.285], [9.365, 7.335, 18.237], [7.414, 7.452, 22.351], [3.913, 6.078, 23.823], [7.656, 7.705, 16.533], [3.783, 3.251, 18.678], [2.165, 10.036, 23.456], [3.916, 8.886, 23.883], [9.163, 0.788, 21.872], [5.75, 0.634, 19.764], [0.439, 9.905, 19.484], [7.328, 4.773, 16.502], [0.354, 4.637, 20.091], [7.402, 7.177, 20.101], [7.332, 3.351, 18.001], [3.915, 0.828, 23.826], [2.165, 8.568, 22.064], [0.563, 10.339, 16.357], [5.665, 6.044, 21.87], [2.086, 5.933, 19.772], [3.914, 2.203, 22.356], [9.164, 3.314, 22.067], [5.665, 4.787, 23.452], [7.412, 3.638, 23.881], [3.913, 7.454, 22.353], [9.008, 6.241, 16.367], [7.414, 8.886, 23.878], [5.211, 5.275, 16.051], [3.876, 9.979, 20.05], [0.416, 3.635, 23.881], [3.893, 4.676, 20.084], [5.666, 10.037, 23.455], [9.166, 8.565, 22.063], [0.412, 6.076, 23.831], [9.125, 0.632, 19.722], [2.142, 7.484, 18.378], [9.168, 6.037, 21.87], [2.15, 0.571, 19.714], [2.159, 6.042, 21.873], [3.915, 3.637, 23.881], [2.109, 4.487, 18.252], [0.522, 8.734, 17.796], [0.414, 7.448, 22.357], [9.847, 2.603, 15.676], [5.625, 5.802, 19.723], [8.661, 0.088, 14.402], [0.415, 8.885, 23.883], [7.414, 6.079, 23.823], [0.439, 7.122, 16.119], [2.164, 4.786, 23.454], [7.413, 2.2, 22.357], [5.643, 2.224, 18.493], [9.555, 4.758, 17.86], [0.415, 2.2, 22.355], [5.664, 3.32, 22.061], [9.253, 2.088, 18.161], [5.691, 6.888, 15.055], [8.95, 9.9, 17.79], [5.667, 0.794, 21.874], [9.165, 4.785, 23.455], [0.412, 0.825, 23.827], [5.518, 7.174, 18.208], [2.542, 9.86, 17.842], [0.435, 3.303, 18.562], [5.975, 1.41, 14.334], [6.459, 7.782, 12.733], [3.957, 8.513, 18.636], [5.254, 4.551, 17.971], [8.576, 7.201, 14.391], [7.509, 9.911, 19.932], [0.562, 3.43, 13.479], [5.667, 9.676, 18.277], [1.481, 2.766, 11.964], [6.829, 8.115, 14.644], [7.211, 1.383, 16.625], [4.367, 2.309, 13.694], [2.695, 1.383, 14.338], [7.418, 4.682, 19.521], [3.814, 1.949, 20.227], [9.181, 0.77, 16.243], [7.621, 5.493, 12.485], [2.076, 1.98, 18.192], [2.197, 7.019, 15.252], [3.344, 6.096, 16.203], [2.718, 8.734, 15.295], [2.63, 0.151, 15.904]]}, "structure_after_r2SCAN": {"cell_angstrom": [10.5, 10.5, 29.0], "elements": "O Si O O O O O O O O O O O Si Si Si O O Si Si O O O O Si Si O Si Si O Si O Si O O O O Si O Si Si O O O Si O O O O O Si O O O O O O O Si O Si O Si O O Si Si Si Si O O O O Hf O O O Hf O O O Hf O O Hf O O Hf Hf O O Hf O O O O Hf O O O O Hf Hf O Hf O Hf Hf O Hf O O O Hf O O Hf O O Hf O O O Hf Hf O Hf O O O O Hf Hf O O Hf O O O O O Hf O O O Sn O O Sn O O O O O Sn Ti O Sn O O O Sn O O Ti O O Sn", "tags": "100110001110111100110010000011100110110001111101011010011110000111001100121121222111221122211111122121222221211212221121221121112212211221112221111111111111111111111111", "positions_angstrom": [[4.387, 0.8, 16.272], [8.002, 7.991, 6.003], [7.133, 3.147, 7.374], [8.02, 6.429, 9.307], [1.144, 6.926, 10.187], [8.863, 3.274, 5.466], [6.727, 7.056, 5.616], [1.797, 2.548, 8.453], [9.987, 6.636, 12.129], [3.096, 3.662, 12.544], [3.498, 8.017, 9.912], [3.029, 1.208, 6.539], [7.265, 0.444, 12.003], [6.047, 0.942, 11.035], [9.642, 3.264, 14.138], [6.2, 6.181, 12.038], [7.755, 9.486, 5.341], [6.931, 1.698, 5.117], [3.378, 5.308, 12.467], [0.588, 0.066, 11.194], [6.109, 5.636, 7.749], [7.339, 0.576, 7.477], [0.292, 3.043, 10.426], [2.779, 5.827, 8.355], [5.842, 5.8, 6.162], [6.678, 1.872, 8.244], [9.803, 2.257, 7.922], [6.895, 0.259, 5.919], [4.714, 8.992, 9.412], [4.536, 3.787, 14.987], [0.068, 7.712, 11.054], [10.271, 7.116, 8.134], [10.006, 3.238, 6.603], [9.894, 0.713, 12.074], [1.969, 0.84, 11.585], [5.298, 10.439, 5.921], [5.828, 5.887, 10.481], [5.879, 0.635, 15.62], [10.113, 4.796, 7.049], [2.876, 5.554, 6.755], [8.895, 7.682, 8.792], [6.852, 1.789, 9.844], [4.954, 5.44, 12.786], [5.299, 10.106, 10.433], [8.867, 6.033, 13.116], [9.306, 4.892, 14.283], [8.03, 8.326, 7.588], [3.118, 5.572, 10.909], [1.516, 6.285, 6.17], [6.119, 9.597, 15.191], [8.504, 0.901, 12.916], [4.183, 9.732, 8.087], [4.967, 1.874, 11.778], [0.881, 2.665, 5.954], [4.234, 6.1, 6.031], [9.383, 8.408, 10.147], [2.431, 6.159, 13.452], [0.78, 9.031, 11.653], [2.665, 6.623, 9.777], [3.01, 3.944, 6.561], [10.464, 6.344, 6.71], [6.355, 4.455, 5.347], [4.367, 0.51, 7.124], [8.521, 2.508, 13.256], [0.328, 0.498, 9.626], [6.421, 6.458, 9.104], [2.219, 2.569, 6.873], [7.271, 3.165, 5.761], [0.392, 2.064, 9.123], [5.889, 7.977, 8.981], [9.401, 7.14, 5.704], [5.075, 1.674, 8.027], [7.435, 1.743, 19.96], [9.091, 9.843, 23.222], [0.359, 1.738, 19.968], [3.882, 6.999, 19.988], [5.59, 8.379, 21.828], [9.21, 5.736, 19.52], [2.091, 0.602, 21.642], [2.091, 3.128, 21.83], [7.341, 0.636, 23.597], [7.277, 8.308, 18.225], [0.326, 6.94, 20.056], [9.254, 7.206, 18.048], [7.34, 7.261, 22.118], [3.839, 5.887, 23.589], [7.595, 7.665, 16.314], [3.719, 3.084, 18.441], [2.091, 9.844, 23.223], [3.842, 8.695, 23.649], [9.089, 0.597, 21.638], [5.675, 0.45, 19.541], [0.366, 9.752, 19.297], [7.262, 4.753, 16.337], [0.295, 4.461, 19.855], [7.31, 7.003, 19.882], [7.225, 3.222, 17.801], [3.841, 0.637, 23.593], [2.091, 8.377, 21.831], [0.496, 10.292, 16.199], [5.591, 5.853, 21.636], [2.011, 5.764, 19.542], [3.84, 2.012, 22.122], [9.09, 3.122, 21.833], [5.591, 4.596, 23.218], [7.338, 3.447, 23.648], [3.839, 7.263, 22.12], [8.929, 6.161, 16.176], [7.34, 8.695, 23.645], [5.151, 5.316, 15.964], [3.805, 9.795, 19.825], [0.342, 3.444, 23.648], [3.816, 4.503, 19.845], [5.592, 9.846, 23.222], [9.092, 8.374, 21.83], [0.338, 5.885, 23.598], [9.064, 0.482, 19.511], [2.043, 7.368, 18.217], [9.094, 5.846, 21.637], [2.08, 0.401, 19.491], [2.085, 5.851, 21.639], [3.841, 3.446, 23.648], [2.048, 4.338, 18.006], [0.439, 8.617, 17.583], [0.34, 7.257, 22.123], [9.805, 2.542, 15.564], [5.561, 5.627, 19.514], [8.641, 0.032, 14.282], [0.341, 8.694, 23.649], [7.34, 5.888, 23.589], [0.386, 7.098, 15.948], [2.09, 4.595, 23.221], [7.34, 2.009, 22.123], [5.571, 2.069, 18.32], [9.521, 4.647, 17.637], [0.341, 2.009, 22.122], [5.59, 3.129, 21.827], [9.186, 1.964, 17.974], [5.614, 6.877, 14.868], [8.898, 9.774, 17.595], [5.593, 0.603, 21.641], [9.091, 4.594, 23.222], [0.338, 0.634, 23.593], [5.463, 6.98, 17.949], [2.466, 9.708, 17.628], [0.381, 3.156, 18.303], [5.973, 1.493, 14.267], [6.444, 7.69, 12.563], [3.882, 8.337, 18.397], [5.233, 4.374, 17.794], [8.53, 7.147, 14.224], [7.433, 9.752, 19.709], [0.557, 3.429, 13.426], [5.584, 9.5, 18.048], [1.472, 2.67, 11.956], [6.78, 8.073, 14.461], [7.157, 1.268, 16.508], [4.342, 2.333, 13.64], [2.649, 1.398, 14.212], [7.368, 4.511, 19.332], [3.707, 1.779, 19.979], [9.132, 0.701, 16.108], [7.605, 5.389, 12.361], [2.005, 1.806, 17.907], [2.151, 7.021, 15.106], [3.316, 6.193, 16.134], [2.623, 8.743, 15.064], [2.532, 0.139, 15.756]]}, "run_times": ["melt and quench of 2 cells with the learned potential PET-MAD, 64 runs (168 atoms): 2,033 to 5,583 s each on 4 vCPUs (AMD EPYC, Intel Xeon).", "r²SCAN relaxation, 127 runs (168 atoms): 109 to 1,089 s each on 16 vCPUs (AMD EPYC, Intel Xeon).", "HSE06 single point, 3 runs (168 atoms): 490 to 1,494 s each on 16 vCPUs (AMD EPYC, Intel Xeon)."]}